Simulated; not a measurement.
{"formula": "Sr3SbBO3", "space_group": "P6_3/mmc", "property": "Bader charges", "method": {"name": "r²SCAN, with Bader's analysis of the density", "program": "our DFT code", "known_error": "In our tests on over 100 crystals, our DFT code's and VASP's mean charges of an element differed by 0.01 e in the median, and by about 0.3 e at most, in perchlorates, where our DFT code's match a calculation with all the electrons."}, "notes": ["A Bader charge is not an oxidation state: in a salt it's usually smaller, and in an alloy it also counts how the atoms share the space.", "Our own script averages the atoms' charges, and gives any maximum of the density on a bond between two like atoms of a non-metal or metalloid to those atoms.", "The values leave out spin–orbit coupling.", "The remaining notes are on the crystal's structure and ground state.", "The gap in r²SCAN is typically 20 to 30% too narrow, by our tests.", "With spin–orbit coupling a gap in r²SCAN is usually too narrow, so it needn't be nearer the real one than the gap without."], "structure": {"cell": {"a": 5.344, "c": 13.673}, "sites": [["Sr", "2b", 0, 0, 0.25], ["Sr", "4f", "1/3", "2/3", 0.6112], ["Sb", "2a", 0, 0, 0], ["B", "2c", "1/3", "2/3", 0.25], ["O", "6h", 0.4829, 0.9658, 0.25]], "relaxed_in": "r²SCAN", "starting_structure": "a calculated one, made by putting other elements into a structure from the Materials Project or the Crystallography Open Database and relaxing it with the learned potential PET-OMat"}, "values": {"mean_charges_e": {"Sr": 1.52, "Sb": -2.07, "B": 2.4, "O": -1.63}, "mean_basin_volumes_Å3": {"Sr": 19.2, "Sb": 61.2, "B": 1.8, "O": 16.2}}, "ground_state": {"method": "r²SCAN", "program": "our DFT code", "energy_above_hull_meV_per_atom": 0, "magnetic_order": "none"}, "run_times": {"this_property": ["Our DFT code, r²SCAN single point with Bader charges (16 atoms, 147 k-points): 24 s on 4 vCPUs (AMD EPYC)."]}}